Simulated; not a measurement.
{"material": "amorphous Si₁₂Te₈₀Se₈", "nominal_atomic_percent": {"Se": 8.0, "Si": 12.0, "Te": 80.0}, "how_its_cells_were_made": "A learned potential (a NEP) cooled 6 melts of about 100 atoms (starting temperature 1200 K) at 0.7 K/ps, under 0.3 GPa, and another, PET-MAD, annealed them. VASP, in r²SCAN+rVV10 without spin, then relaxed each glass's atoms and volume at 0 K. The melts were cooled under a load, which was chosen to bring six trial glasses near their measured densities. So fast a quench leaves more disorder than a real glass has, and the composition may really crystallise or unmix.", "cell": "Number 4 of 6. One cell's values scatter about the glass's.", "atoms_in_the_cell": {"Se": 8, "Si": 12, "Te": 80}, "structure": {"method": "A learned potential's quench, last relaxed in r²SCAN+rVV10 by our DFT code.", "cubic_cell_side_angstrom": 15.316, "positions_angstrom": {"Se": [[6.52, 2.3, 3.45], [4.51, 2.73, 6.48], [3.21, 3.31, 2.45], [14.93, 3.25, 1.29], [3.32, 14.67, 7.76], [14.63, 6.33, 14.35], [2.11, 3.7, 14.19], [5.81, 1.25, 9.99]], "Si": [[15.2, 4.12, 14.5], [4.13, 15.0, 9.91], [5.5, 1.11, 5.15], [10.16, 5.49, 15.08], [13.45, 5.63, 12.51], [3.22, 9.52, 1.29], [10.99, 3.59, 2.81], [5.2, 8.42, 1.95], [4.67, 1.53, 2.33], [1.77, 2.58, 0.85], [2.75, 1.53, 7.37], [7.43, 0.2, 11.29]], "Te": [[2.1, 2.78, 9.52], [14.2, 6.58, 10.38], [4.92, 7.85, 8.22], [10.37, 10.84, 5.43], [7.59, 5.57, 11.94], [12.43, 12.39, 11.77], [8.3, 2.01, 12.82], [8.99, 7.76, 5.9], [4.35, 11.12, 7.86], [3.66, 11.3, 5.02], [11.87, 4.6, 6.41], [10.96, 11.74, 2.7], [11.44, 3.37, 0.34], [1.17, 8.2, 4.53], [2.74, 7.23, 9.88], [3.96, 14.94, 3.85], [7.51, 12.88, 5.25], [13.59, 11.95, 7.77], [0.91, 5.57, 7.52], [6.42, 5.45, 8.79], [12.67, 9.14, 5.5], [8.99, 8.26, 9.61], [6.53, 8.97, 5.54], [1.97, 7.29, 1.22], [8.21, 13.66, 2.34], [5.02, 4.64, 12.0], [12.06, 14.95, 13.05], [12.28, 7.24, 7.42], [13.08, 4.54, 3.95], [7.67, 5.1, 14.78], [1.35, 5.46, 4.84], [10.35, 7.18, 1.64], [7.29, 9.83, 1.73], [2.09, 11.39, 2.45], [14.2, 13.64, 0.89], [4.53, 6.48, 0.35], [9.02, 5.16, 3.0], [7.12, 11.34, 7.71], [3.71, 10.33, 14.22], [6.38, 13.8, 12.81], [13.04, 0.12, 9.87], [13.49, 10.02, 14.42], [6.07, 12.33, 1.24], [0.62, 1.91, 6.01], [7.45, 9.41, 13.67], [15.15, 13.89, 8.99], [13.99, 8.94, 1.58], [5.13, 0.59, 0.01], [1.95, 0.1, 0.58], [1.54, 12.04, 14.56], [9.33, 14.8, 9.74], [0.33, 9.6, 11.12], [7.03, 9.64, 10.95], [7.96, 0.68, 15.24], [2.13, 0.56, 11.19], [9.17, 11.66, 14.27], [13.1, 9.97, 9.8], [5.44, 6.93, 3.91], [13.28, 14.15, 5.13], [13.41, 2.67, 8.64], [14.89, 0.06, 14.06], [11.44, 13.84, 0.38], [10.97, 6.27, 12.77], [10.86, 9.33, 14.04], [3.72, 7.03, 12.53], [10.12, 1.34, 3.62], [0.63, 12.27, 11.89], [11.49, 0.8, 5.92], [4.83, 12.72, 10.73], [0.07, 0.12, 3.93], [9.69, 11.89, 11.36], [1.18, 11.41, 6.33], [11.1, 3.48, 9.93], [13.81, 3.13, 12.65], [9.18, 2.07, 8.53], [7.83, 5.27, 6.43], [0.98, 8.6, 7.28], [13.72, 11.31, 3.04], [10.26, 10.54, 8.63], [7.09, 15.24, 6.67]]}}, "density": {"method": "The volume that VASP's r²SCAN+rVV10 gave after the learned potential's quench.", "known_error": "It was about 4% under the measured density in 32 chalcogenide glasses and films.", "g_per_cm3": 5.17}, "thermal_conductivity": {"method": "Calculated by the harmonic theory of Allen and Feldman, in r²SCAN+rVV10 without spin, by our plane-wave PAW DFT code. That relaxed the cell's atoms again at its volume, to 0.003 eV/Å, and found its force constants by perturbation theory, at 300 eV and Γ. They were interpolated to 4×4×4 wavevectors. The long-ranged forces of the Born charges are left out in this cell, where the filled and empty levels at that k-point, which may be a defect's, lie within 0.5 eV, and the levels there are smeared by 0.05 eV. A mode's diffusivity sums its couplings to the others by the heat flux, and we gave that sum's delta function a Gaussian's standard deviation of 0.27 meV, which is four spacings of the lower half of the modes. The modes have Bose–Einstein statistics, and the structure is frozen at every temperature. Anharmonicity, the long free paths of sound waves, any electrons' heat and a film's interfaces are left out.", "known_error": "It usually reads low, and it failed its check on changes. For about 35 chalcogenide glasses and films at room temperature, it gave a median of about 0.75 of the measured value, and 0.6 to 1.15 for eight in ten. Most bulk selenides read about 0.7, as did Ge₂Sb₂Te₅, the best-measured film, while one laboratory's films and two Te-rich glasses mostly read high. It followed the changes among bulk Ge–Ga–Se glasses, but among like tellurides it did worse than assuming none. Other temperatures are unchecked, and many such glasses soften or crystallise below 600 K.", "cautions": ["Some of these results are doubtful; see the notes after them."], "at_300_k_w_per_m_k": 0.125, "along_x_y_and_z_at_300_k_w_per_m_k": [0.127, 0.0955, 0.153], "by_temperature_w_per_m_k": {"100 K": 0.119, "150 K": 0.123, "200 K": 0.124, "250 K": 0.125, "300 K": 0.125, "400 K": 0.125, "500 K": 0.125, "600 K": 0.126}, "notes_on_the_results": {"cautions": ["In this cell, some interpolated modes away from Γ are imaginary, and are left out."]}}, "run_times": ["r²SCAN+rVV10 relaxation, perturbation theory and Allen–Feldman sums in our DFT code (100 atoms): 3,406 s on 16 vCPUs (AMD EPYC)."]}